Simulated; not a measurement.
{"formula": "GaBi", "space_group": "F-43m", "property": "plasma frequency and Fermi velocity", "method": {"name": "r²SCAN+rVV10", "program": "The DFT code and BoltzTraP2 26.3.1", "known_error": "In our tests on 28 metals, its plasma frequencies missed the measured ones by 13% in the median and were mostly too high, most of all in the magnets Fe and FeSn, at 1.7 and 2.6 times the measured."}, "notes": ["BoltzTraP2 interpolated the bands from 680 irreducible k-points. The sums over the Fermi surface are at 300 K, without spin–orbit coupling. The plasma frequency is Drude's, unscreened. All electrons are taken to have one mean free path λ, which isn't calculated. Correlations that make electrons heavier are left out."], "caution": "Some of these results are doubtful; see the notes after them.", "values": {"plasma_frequency_eV": 1.05, "rms_fermi_velocity_1e5_m_per_s": 4.83, "resistivity_times_mean_free_path_1e-16_ohm_m2": 239}, "structure": {"cell": {"a": 6.318}, "sites": [["Ga", "4a", 0, 0, 0], ["Bi", "4c", 0.25, 0.25, 0.25]], "relaxed_in": "r²SCAN+rVV10", "starting_structure": "a calculated one from the Materials Project"}, "ground_state": {"method": "r²SCAN+rVV10", "program": "dft", "energy_above_hull_meV_per_atom": 5, "magnetic_order": "none"}, "notes_on_the_results": {"notes": ["In this method it has few carriers, whose number rests on a slight overlap of the bands, so these figures are only rough.", "The remaining notes are on the crystal's structure and ground state.", "Only estimates put some other structures of this formula higher, so one may still be lower. They rest partly on a stored DFT result in the DFT code's r²SCAN, shifted by a fit to the scale of the DFT code's r²SCAN+rVV10, and partly on a structure that a learned potential relaxed, and DFT didn't.", "The ground state's bands, in r²SCAN+rVV10, touch or overlap only slightly, and that functional can close a real gap.", "Spin–orbit coupling takes the ground state's density of states at the Fermi level from 0.05 to 0.10 per eV per atom."]}, "run_times": {"this_property": ["r²SCAN+rVV10 single point with band energies, 7 runs (2 atoms, 9×9×9 k-mesh): from 5 s (bands at 56 k-points) to 20 s (bands at 320 k-points) on 4 vCPUs, summing to 76 s.", "BoltzTraP2, band interpolation and Boltzmann transport, 4 runs (2 atoms, 3 bands): from 6 s (56 irreducible k-points) to 12 s (680 irreducible k-points) on 4 vCPUs (Intel Xeon), summing to 32 s.", "Together these used 7.2 vCPU-minutes."]}}